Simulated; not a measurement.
{"formula": "Rb2Th2S5", "space_group": "Cmce", "property": "relaxed structure and formation energy", "method": {"name": "r²SCAN+rVV10", "program": "our DFT code"}, "notes": ["A learned potential took the relaxation's first steps, and DFT finished it. No distortion of lower symmetry was looked for, except any that an order of spins or orbitals brings, so the crystal may be unstable against one.", "The values with spin–orbit coupling rest on a further run, with no atom moved. All the others leave it out. In our tests on ThN and ThTe, the coupling raised the formation energy by 0.01 eV per atom in our DFT code, but by 0.06 and 0.03 in VASP.", "The hull is built from a list of measured and predicted phases of these elements, in the same method. Most of those were relaxed by a learned potential and then loosely by DFT, which in a few left the potential's cell as it was.", "In our tests the cohesive energies of Th to Cm missed by up to 1 eV per atom.", "A label such as S1 counts that element's sites, in the structure's order.", "The formation energy is relative to bcc Rb, fcc Th and orthorhombic S₈.", "Our list of phases has no other structure of this formula, so none was compared.", "Thorium has no stable isotope, so this crystal is radioactive.", "The gap in r²SCAN+rVV10 is typically 20 to 30% too narrow, by our tests.", "With spin–orbit coupling a gap in r²SCAN+rVV10 is usually too narrow, so it needn't be nearer the real one than the gap without."], "values": {"formation_energy_eV_per_atom": -2.075, "energy_above_hull_meV_per_atom": 4, "cohesive_energy_eV_per_atom": 5.38, "band_gap_eV": 1.54, "gap_is_direct": true, "least_direct_gap_eV": 1.54, "density_g_per_cm3": 5.36, "volume_Å3_per_atom": 27.4, "magnetic_order": "none", "formation_energy_with_spin_orbit_eV_per_atom": -2.073, "band_gap_with_spin_orbit_eV": 1.42, "least_direct_gap_with_spin_orbit_eV": 1.43, "dimensions_of_bonding": 3, "is_polar": false, "nearest_neighbours_Å": {"Th–S": 2.76, "Rb–S": 3.3}, "neighbours": {"Rb": "7 S at 3.30 to 3.40 Å", "Th": "8 S (2 at 2.76, 2 at 2.94 and 4 at 3.00 Å) and 1 Th at 3.67 Å", "S1": "4 Th at 2.94 Å and 2 Rb at 3.30 Å", "S2": "3 Th (1 at 2.76 and 2 at 3.00 Å) and 3 Rb (1 at 3.31, 1 at 3.39 and 1 at 3.40 Å)"}, "lowest_mixture_of_other_formulas": [{"formula": "Rb2ThS3", "space_group": "C2/m", "share_of_atoms": 0.667, "formation_energy_eV_per_atom": -1.954, "structure_is_from": "Alexandria"}, {"formula": "ThS2", "space_group": "Pnma", "share_of_atoms": 0.333, "formation_energy_eV_per_atom": -2.329, "structure_is_from": "the Materials Project"}], "energy_above_that_mixture_meV_per_atom": 4}, "structure": {"cell": {"a": 15.896, "b": 7.874, "c": 7.88}, "sites": [["Rb", "8d", 0.2074, 0, 0], ["Th", "8f", 0, 0.1648, 0.3352], ["S", "4a", 0, 0, 0], ["S", "16g", 0.1103, 0.1444, 0.6442]], "relaxed_in": "r²SCAN+rVV10", "before_relaxation": {"source": "a calculated one from the Alexandria database", "space_group": "Cmce", "cell": {"a": 16.177, "b": 7.915, "c": 7.922}, "sites": [["Rb", "8d", 0.2062, 0, 0], ["Th", "8f", 0, 0.1655, 0.3345], ["S", "4a", 0, 0, 0], ["S", "16g", 0.1082, 0.1434, 0.6432]]}}, "notes_on_the_results": {"notes": ["Through its 8 S, Th shares faces with 5 Th, and corners with 2 Th. That count leaves out Rb.", "The relaxed crystal is itself among the listed phases, one from Alexandria.", "No moments survive from a start with parallel spins.", "The band gap is direct, at the zone-boundary point k = (1, 0, 0). The valence bands are as high at Γ, to within 0.01 eV. Here k is in the reciprocal axes of the conventional cell."], "on_the_method": {"known_error": "On compounds with a large volume per atom in our tests, it missed measured formation enthalpies by 0.06 eV per atom and volumes by 1.7% on average. Its competing phases and elements may have used any of our builds. Put on one zero, their energies agreed within 0.13 meV per atom in nine of ten, but about one magnetic run in fifty ended in another state."}}, "run_times": {"relaxation_and_ground_state": ["The learned potential PET-MAD, first guess at the structure, which DFT may not use (18 atoms): 14 s on 4 vCPUs (AMD EPYC).", "Our DFT code, r²SCAN+rVV10 single point, 2 runs (18 atoms, 3×3×3 k-mesh): 24 s and 44 s (spin-polarised) on 4 vCPUs (Intel Xeon).", "Our DFT code, r²SCAN+rVV10 single point (18 atoms, 90 k-points): 7 s on 16 vCPUs (AMD EPYC).", "Our DFT code, r²SCAN+rVV10 relaxation (18 atoms, 3×3×3 k-mesh, 5 steps): 11 s on 16 vCPUs (AMD EPYC).", "Our DFT code, r²SCAN+rVV10 single point with band energies (18 atoms, 3×3×3 k-mesh, bands at 52 k-points): 12 s on 16 vCPUs (AMD EPYC).", "Our DFT code, r²SCAN+rVV10 single point with band energies (18 atoms, 3×3×3 k-mesh, bands at 8 k-points): 29 s on 4 vCPUs (Intel Xeon).", "Our DFT code, r²SCAN+rVV10+SOC single point with band energies, 2 runs (18 atoms, 3×3×3 k-mesh): 12 s (bands at 12 k-points) and 12 s (with a search for the band edges over many further k-points) on 16 vCPUs (AMD EPYC).", "Together these used 22 vCPU-minutes."]}}